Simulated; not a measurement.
{"formula": "AgBiSe2", "space_group": "R-3m", "property": "doping limits", "method": {"name": "r²SCAN supercells of the charged native defects, at one k-point, corrected for their size, and set against HSE06's band edges", "program": "VASP 6.6.1, with our DFT code for the band edges and the permittivity, and pydefect 0.10.1 for the correction", "known_error": "Where two crystals' limits differed by 0.75 eV or more, the one with the lower value had reached the higher measured carrier density in 26 of 26 p-type pairs, mostly against three oxides, and 36 of 47 n-type ones, and in wide gaps the limits can be too hopeful by 0.7 eV or more."}, "notes": ["The limits are from vacancies of Ag, Bi and Se; interstitial Ag, Bi and Se; the antisites Se on Ag, Se on Bi, Ag on Se, Bi on Ag, Ag on Bi and Bi on Se. Net charges are in brackets, with any spin. With its electrons paired, each is taken at its usual charges, or, if it has none, at growing charges of both signs, up to one that is too great for it, and beyond 4 only as far as its ions' full charges lead. Unpaired electrons are tried where one of those states has a level for them. A listed state needn't be the defect's stable one anywhere in the gap, and at a high charge may include carriers that the host traps beside it. The supercell has 48 atoms, and its images lie 10.9 Å apart. There, at one mean-value k-point, away from Γ, VASP relaxed 32 defect structures with PBEsol, and then, with r²SCAN, each defect's best at each charge that it held. A relaxation stops, often at its first step in the second functional, once it is predicted to gain under 4 meV more in the first or 8 meV in the second, and that gain is counted. One that runs out of steps may have up to 50 meV left. The size correction (after Kumagai and Oba) uses a static permittivity of 41 to 105 by axis.", "A limit is the Fermi level at which the first of these native defects costs nothing, and says nothing of whether a dopant dissolves or is shallow.", "The remaining notes are on the crystal's structure and ground state.", "A measured crystal that otherwise matches it is reported with a distortion to a lower symmetry, which the calculated one lacks.", "r²SCAN puts Cu's and Ag's filled d levels too high, so such a compound's gap is typically 0.6 to 1.1 eV too narrow, and can close.", "With spin–orbit coupling a gap in r²SCAN is usually too narrow, so it needn't be nearer the real one than the gap without."], "caution": "The crystal's structure or ground state is in some doubt; see the notes after the results.", "values": {"host_band_gap_eV": 0.72, "p_type_limit_above_valence_band_eV": 0.02, "n_type_limit_below_conduction_band_eV": 0.32, "growth_for_these_limits": "the best for each doping"}, "structure": {"cell": {"a": 4.171, "c": 19.801}, "sites": [["Ag", "3a", 0, 0, 0], ["Bi", "3b", 0, 0, 0.5], ["Se", "6c", 0, 0, 0.2538]], "relaxed_in": "r²SCAN", "starting_structure": "a measured one from the Crystallography Open Database"}, "ground_state": {"method": "r²SCAN", "program": "our DFT code", "energy_above_hull_meV_per_atom": 0, "magnetic_order": "none"}, "notes_on_the_results": {"notes": ["Aligned by the mean electrostatic potential, HSE06's valence-band top lies 0.24 eV below r²SCAN's, and its conduction-band bottom level with r²SCAN's, whose gap is 0.48 eV with the supercell's settings. These values leave out spin–orbit coupling, which narrows the ground state's gap by 0.28 eV. The chemical potentials are bounded by the crystal's competing phases, calculated in our DFT code with r²SCAN at 0 K. Any lower form of its own formula is ignored.", "p-type limit: 0.02 eV, counted from the valence-band top into the gap. With the Fermi level there, Bi on Ag (2+) costs nothing. By HSE06's edges that is too near the edge to tell whether p-type doping is hindered. This is in the growth that favours p-type doping most, with chemical potentials, counted from the elements at 0 K, of −0.18 eV for Ag, −1.02 eV for Bi and −0.04 eV for Se, in equilibrium with solid Ag₂Se from the Materials Project and solid AgSe₂ (structure by analogy). The limit depends on how stable solid AgSe₂ really is, for which only a predicted structure was used.", "In that growth, with the Fermi level at the valence-band top, the formation energies, in the order in which the donors would pin it, are −0.03 eV for Bi on Ag (2+), 0.96 eV for interstitial Bi (3+), 1.39 eV for Se on Ag (3+), 1.08 eV for the Se vacancy (2+), 0.65 eV for interstitial Ag (+), 1.32 eV for Se on Ag (2+, spin 1/2), 0.89 eV for Se on Bi (+), 1.04 eV for Se on Ag (+) and 1.30 eV for Ag on Se (+). Where a defect costs more at a greater charge, by these energies it never takes that charge with the Fermi level in the gap. Bi on Ag (2+) has 6 Se at 2.92 Å, where Ag had 6 Se at 2.88 Å.", "n-type limit: 0.32 eV, counted from the conduction-band bottom into the gap. With the Fermi level there, the Ag vacancy (−) costs nothing. This is in the growth that favours n-type doping most, with chemical potentials, counted from the elements at 0 K, of 0.00 eV for Ag, −0.49 eV for Bi and −0.40 eV for Se, in equilibrium with elemental Ag and solid Ag₂Se from the Materials Project.", "In that growth, with the Fermi level at the conduction-band bottom, the formation energies, in the order in which the acceptors would pin it, are −0.32 eV for the Ag vacancy (−), −0.15 eV for Ag on Bi (2−), −0.19 eV for the Bi vacancy (3−), 2.13 eV for interstitial Se (2−) and 1.27 eV for Bi on Se (−). Around the Ag vacancy (−), its 6 nearest Se (at first 2.88 Å away) move about 0.05 Å outwards.", "Interstitial Bi (5+), interstitial Bi (4+), Ag on Se (3+), Ag on Se (2+), Bi on Ag (4+) and Bi on Ag (3+) are left out, since each doesn't hold that charge here, and takes electrons from the valence band or from distant atoms. The Se vacancy (2−), the Se vacancy (−), interstitial Se (−) and Ag on Se (−) are left out, since each doesn't hold that charge here, and gives electrons to the conduction band or to distant atoms. Whether a defect holds a charge was tested only in PBEsol or r²SCAN, so a state that is left out might be held with the Fermi level between r²SCAN's band edge and HSE06's. The p-type limit lies beyond r²SCAN's own band edge, so such a state could pin the Fermi level sooner. A hole or an electron in a wide orbital that is made of a band's own states is taken to move with that band's edge from r²SCAN to HSE06. The formation energies above include that change, which is 0.48 eV for Se on Ag (3+) and 0.24 eV for Se on Ag (2+, spin 1/2).", "The remaining notes are on the crystal's structure and ground state.", "The crystal's relaxation began in space group P-3m1 with 12 atoms in the primitive cell, and ended within 0.03 Å of the higher symmetry of space group R-3m.", "Learned potentials relaxed some other structures of this formula and put them higher, and DFT didn't calculate them, so one may still be lower."]}, "run_times": {"this_property": ["Our DFT code, HSE06 single point with band energies (4 atoms, 196 k-points, bands at 7 k-points): 80 s on 16 vCPUs (AMD EPYC).", "Our DFT code, HSE06 single point (4 atoms, 196 k-points): 23 s on 16 vCPUs (AMD EPYC).", "Our DFT code, r²SCAN single point with band energies (4 atoms, 196 k-points, bands at 4 k-points): 7 s on 4 vCPUs (AMD EPYC).", "Our DFT code, r²SCAN DFPT Γ-point phonons, permittivity and Born charges with their ground state (4 atoms, 256 k-points, 1,372-point k-mesh for the density and further k-points of its own for the field's response): 53 s on 16 vCPUs (AMD EPYC).", "pydefect, finite-size charge corrections, 46 runs: 2 to 4 s each on 4 vCPUs, summing to 2.0 min.", "Its runs, timed or not, include those on the perfect crystal, and any on an element, but not those behind its hull of competing phases."]}}